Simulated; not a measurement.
{"formula": "K2SnCl6", "space_group": "P2_1/c", "property": "effective masses", "method": {"name": "r²SCAN+rVV10 without spin–orbit coupling or phonons, as the bare bands' conductivity masses, averaged over each edge's carriers at 300 K", "program": "The DFT code and BoltzTraP2 26.3.1", "known_error": "We have no test on bands as narrow as its holes', whose masses depend strongly on the functional, and whose real carriers often hop as small polarons, while in our tests the electrons' masses of 12 semiconductors were 8% off HSE06's."}, "notes": ["A carrier's mass is the harmonic mean over directions.", "The distance to the next band is the least at one k-point, among the states within 0.1 eV of the edge.", "The remaining notes are on the crystal's structure and ground state.", "The gap of a halide in r²SCAN+rVV10 is typically 25 to 35% too narrow, by our tests."], "values": {"electron_mass_mₑ": 0.72, "electron_masses_by_direction_mₑ": {"along b": 0.68, "normal to the ab plane": 0.69, "along a": 0.79}, "electron_density_of_states_mass_mₑ": 0.69, "effective_density_of_conduction_states_at_300_K_per_cm3": 1.4e+19, "conduction_bottom_at": "Γ", "distance_to_the_next_conduction_band_eV": 0.7, "hole_mass_mₑ": 3.3, "hole_masses_by_direction_mₑ": {"at 8° from the normal to the ab plane": 2.3, "at 8° from a": 4.2, "along b": 4.3}, "hole_density_of_states_mass_mₑ": 8.1, "effective_density_of_valence_states_at_300_K_per_cm3": 5.8e+20, "valence_top_at": "Γ", "distance_to_the_next_valence_band_eV": 0.0}, "structure": {"cell": {"a": 6.971, "b": 7.027, "c": 12.095, "beta": 124.76}, "sites": [["K", "4e", 0.2633, 0.044, 0.7514], ["Sn", "2a", 0, 0, 0], ["Cl", "4e", 0.1887, 0.0006, 0.2431], ["Cl", "4e", 0.2287, 0.7197, 0.0237], ["Cl", "4e", 0.3086, 0.2065, 0.0293]], "relaxed_in": "r²SCAN+rVV10", "starting_structure": "a calculated one from the Materials Project"}, "ground_state": {"method": "r²SCAN+rVV10", "program": "dft", "energy_above_hull_meV_per_atom": 0, "magnetic_order": "none"}, "run_times": {"this_property": ["r²SCAN+rVV10 single point with band energies, 5 runs (18 atoms, 24 k-points): from 12 s (bands at 39 k-points) to 32 s (bands at 320 k-points) on 16 vCPUs, summing to 2.0 min.", "BoltzTraP2, band interpolation and Boltzmann transport (18 atoms, 13 bands, 536 irreducible k-points): 7 s on 4 vCPUs (AMD EPYC).", "Together these used 32 vCPU-minutes."]}}